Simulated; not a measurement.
{"formula": "CoO", "space_group": "R-3m", "property": "relaxed structure and ground state", "method": {"name": "PBE+U (U = 3.32 eV on Co)", "program": "dft", "in_general": "The crystal is relaxed with density functional theory in a plane-wave PAW code, using PBE+U, with spin. That is PBE, a GGA functional, with Dudarev's U of 2.4 eV on V, 2.8 eV on Cr, 3.9 eV on Mn, 3.5 eV on Fe, 3.32 eV on Co, 6.2 eV on Ni, 4.38 eV on Mo and 6.2 eV on W. DFT starts from a learned potential's guess (PET-MAD or PET-OMat) where that lies near the starting structure, and from the starting structure too where the guess goes far. A few collinear magnetic orders are tried wherever a moment survives, and the relaxation keeps the starting symmetry unless such an order, or an order of the orbitals, lowers it. All this is at 0 K, for perfectly ordered crystals, without zero-point energy, spin–orbit coupling or long-range dispersion forces. Each U acts on the metal's d orbitals, made orthogonal to its neighbours' orbitals. The values are those that Wang et al. use (2021, Sci. Rep. 11, 15496), but we refitted V's, Cr's and Fe's to measured enthalpies, since theirs act on other orbitals and are too strong on these. With a U the d electrons can settle in several states, so the DFT code searches for the lowest within the cell. Where its orbitals have less symmetry than the crystal, the atoms are free to follow.", "caveats": ["The reference energies of O₂, F₂, Cl₂ and each metal with a U, and most values of U, were fitted to measured formation enthalpies, which may have included this crystal's."]}, "structure": {"cell": {"a": 3.056, "c": 7.408}, "sites": [["Co", "3a", 0, 0, 0], ["O", "3b", 0, 0, 0.5]], "relaxed_in": "PBE+U (U = 3.32 eV on Co)", "starting_structure": "a measured one from the Crystallography Open Database", "before_relaxation": {"space_group": "Fm-3m", "cell": {"a": 4.263}, "sites": [["Co", "4a", 0, 0, 0], ["O", "4b", 0.5, 0.5, 0.5]]}}, "values": {"volume_Å3_per_atom": 9.99, "density_g_per_cm3": 6.23, "formation_energy_eV_per_atom": -1.177, "band_gap_eV": 2.17, "least_direct_gap_eV": 2.59, "magnetic_order": "antiferromagnetic", "net_spin_moment_μB_per_formula_unit": 0.0, "largest_atomic_spin_moment_μB": 2.55}, "measured": ["Measured at an unlisted temperature, in space group Fm-3m: a = 4.263 Å (Sasaki et al., Proceedings of the Japan Academy Series B, 1979; COD 1533087). The relaxed volume is 3.1% larger. The relaxed crystal is less symmetric than the measured one: its cell's shape differs by strains of up to 0.7%."], "notes_on_the_results": {"notes": ["Relaxed CoO: space group R-3m, which is within 0.1 Å of space group Fm-3m, 2 atoms in the primitive cell, 9.99 Å³ per atom, 6.23 g/cm³", "The crystal began in space group Fm-3m with 2 atoms in the primitive cell, and lost some of that symmetry.", "Neighbours: Co has 6 O at 2.15 Å [CoO₆ octahedron]. O has 6 Co at 2.15 Å. The shortest Co–Co distance is 3.03 Å.", "Formation energy: −1.177 eV per atom, from Co's fitted energy and O₂'s fitted energy.", "Magnetism: antiferromagnetic, with no net moment. Spins are opposed in all of the Co–Co pairs at 3.03 Å and in none at 3.06 Å. The spins form alternating (001) layers, 2.5 Å apart. In the usual cubic axes of the undistorted crystal, they are (111) layers. The pairs that O bridges at over 140° are Co–O–Co at 4.31 Å (180°), all opposed. The moments within atomic spheres, whose radii are about 0.4 of each atom's shortest bond and so grow with it, are Co ±2.55 μB.", "This is the lowest state found from 11 collinear starts. On the structure relaxed from parallel spins, rougher runs with fewer k-points give the states these energies in meV per Co, by the share of Co–Co pairs that are opposed: this order (all at 3.04 Å, none at 3.07 Å and all at 4.33 Å), −85; 1/3 at 3.04 Å, 2/3 at 3.07 Å and all at 4.33 Å, −76; 1/3 at 3.04 Å, 2/3 at 3.07 Å and 2/3 at 4.33 Å, −51; half at 3.04 Å, none at 3.07 Å and half at 4.33 Å, −48; parallel, 0. With each relaxed and with the full k-points, this state lies 86 meV per Co below parallel spins. The list leaves out further states, from −43 up.", "Occupations of the d shells' natural orbitals, out of 1 for each spin, with U = 3.32 eV on Co: Co, majority 1.00 × 3, 0.99 × 2 and minority 0.99 × 2, 0.15 × 2, 0.05.", "These electrons may settle in several states, and this is the lowest that a search found in this cell. Their orbitals have less symmetry than the starting structure, and the atoms were free to follow. A run that starts from free atoms' orbitals, with high parallel spins, ends instead in a metal. Before any relaxation, that lies 407 meV per atom above the lowest state that a search of the orbitals finds.", "Band gap (PBE+U): 2.17 eV, indirect. The least direct gap is 2.59 eV. That is in the zone of the magnetic cell, which is twice as large as the crystal's primitive cell and folds its bands."]}, "run_times": {"this_calculation": ["PBE+U single point, 27 runs: from 2 s (2 atoms, 7×7×7 k-mesh, light settings) to 60 s (4 atoms, 256 k-points, spin-polarised) on 4 vCPUs (Intel Xeon), summing to 4.3 min.", "PBE+U search for the lowest filling of the orbitals, 4 runs (spin-polarised, light settings): from 2 s to 70 s (both of those: 4 atoms, 64 k-points) on 4 vCPUs (Intel Xeon), summing to 87 s.", "PBE+U relaxation, 6 runs (spin-polarised): from 8 s (2 atoms, 432 k-points, 2 steps) to 3.3 min (4 atoms, 256 k-points, 13 steps) on 4 vCPUs (Intel Xeon), summing to 4.5 min.", "PBE+U relaxation (4 atoms, 864 k-points, spin-polarised, 3 steps): 16 s on 16 vCPUs (Intel Xeon).", "PBE+U single point with band energies, 2 runs (4 atoms, 864 k-points, spin-polarised): 6 s (bands at 19 k-points) and 18 s (bands at 154 k-points) on 4 vCPUs (Intel Xeon).", "Together these used 47 vCPU-minutes."]}}